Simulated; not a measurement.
{"formula": "PuO2", "space_group": "Fm-3m", "property": "infrared spectrum", "method": {"name": "r²SCAN, from the harmonic vibrations at Γ and the Born charges, with those charges from Berry phases, and with the electronic permittivity in HSE06", "program": "dft", "known_error": "In our tests of r²SCAN on 200 measured infrared and Raman lines of 41 crystals, half of the frequencies were within 1.6% and nine in ten within 7%, soft ones worst, but no intensity was compared with a measurement; none of those tests was on a magnet."}, "notes": ["In our tests HSE06's electronic permittivity was 5% below the measured one in MnO, and 7 to 25% below PBEsol+U's in four oxides.", "By symmetry, the optical modes are T2g, seen in Raman spectra alone; and T1u, seen in infrared spectra alone.", "The magnetic order has less symmetry than the atoms, and the modes are averaged over its domains, so any splitting that it causes is left out.", "The lines are at their harmonic, transverse frequencies. Stability away from Γ wasn't calculated. Intensities are areas, averaged over directions and for a mole of the formula as it's written. A relative one has the largest as 100, and is null where symmetry forbids the line. Only the main shares of the kinetic energy are given.", "The remaining notes are on the crystal's structure and ground state.", "A partly filled 5f shell has several states in r²SCAN, and a calculation can end in one that is up to 0.1 eV per atom above the lowest, with another gap and another ranking of the magnetic orders.", "r²SCAN puts the filled 5f levels of plutonium too high and the empty ones too low, so the real gap may be much wider than r²SCAN's, as it was by 1.5 to 2 eV in our tests of three dioxides.", "With spin–orbit coupling a gap in r²SCAN is usually too narrow, so it needn't be nearer the real one than the gap without.", "r²SCAN can choose the wrong magnetic order, or give one to a crystal that really has none."], "caution": "Some of these results are doubtful; see the notes after them.", "structure": {"cell": {"a": 5.403}, "sites": [["Pu", "4a", 0, 0, 0], ["O", "8c", 0.25, 0.25, 0.25]], "relaxed_in": "r²SCAN", "starting_structure": "a measured one from the Crystallography Open Database"}, "values": {"infrared_active_lines": 1, "strongest_line_cm-1": 312, "its_intensity_km_per_mol": 2865, "total_intensity_km_per_mol": 2865, "highest_polar_longitudinal_frequency_cm-1": 570, "lines": [{"frequency_cm-1": 312, "symmetry": "T1u", "relative_intensity": 100, "raman_active": false, "kinetic_energy": "O 88%"}, {"frequency_cm-1": 461, "symmetry": "T2g", "relative_intensity": null, "raman_active": true, "kinetic_energy": "O 100%"}]}, "measured": ["The measured highest Raman-active phonon that isn't an LO mode is 478 cm⁻¹, at 298 K, by Raman spectroscopy, on a polycrystal (Naji et al., arXiv:1603.03256, 2016).", "A measured frequency includes anharmonicity, which a harmonic one leaves out, and a mode that the measurement doesn't see can lie higher.", "Measured: zone-centre LO phonon 578 cm⁻¹ (1LO Raman band, Raman spectroscopy)."], "ground_state": {"method": "r²SCAN", "program": "dft", "energy_above_hull_meV_per_atom": 0, "magnetic_order": "antiferromagnetic"}, "notes_on_the_results": {"notes": ["The Born charges, as means over directions and each element's atoms, are 5.26 for Pu and −2.63 for O. A flat surface's strongest phonon polariton, at which the permittivity is −1, lies at 538 cm⁻¹.", "Spin–orbit coupling more than halves the gap in r²SCAN, so these values, which leave it out, may be far off.", "The remaining notes are on the crystal's structure and ground state.", "The ground state's moments on plutonium are the spins alone, without the orbital moments that spin–orbit coupling brings. The real moments on plutonium, and their order, may be quite different, or they may vanish.", "A distortion to a lower symmetry strains the crystal by up to 0.9% and shifts atoms by up to 0.03 Å, which is averaged out in the structure that is given."]}, "run_times": {"this_property": ["r²SCAN finite-difference Γ-point phonons with their ground state (6 atoms, 256 k-points, spin-polarised): 62 s on 16 vCPUs (AMD EPYC).", "r²SCAN single point with Berry-phase polarisation (6 atoms, 10×10×10 k-mesh, spin-polarised): 42 s on 4 vCPUs (AMD EPYC).", "r²SCAN single point with Berry-phase polarisation, 3 runs (6 atoms, 10×10×10 k-mesh, spin-polarised): 48 to 69 s each on 16 vCPUs (AMD EPYC), summing to 3.1 min.", "HSE06 single point (6 atoms, 108 k-points, spin-polarised): 53 s on 16 vCPUs (AMD EPYC).", "HSE06 DFPT permittivity and Born charges with their ground state (6 atoms, 108 k-points, spin-polarised): 2.1 min on 16 vCPUs (AMD EPYC).", "Together these used 1.9 vCPU-hours."]}}